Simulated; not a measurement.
{"formula": "ScPd2Bi", "space_group": "Fm-3m", "property": "Bader charges", "method": {"name": "r²SCAN, with Bader's analysis of the density", "program": "our DFT code", "known_error": "In our tests on over 100 crystals, our DFT code's and VASP's mean charges of an element differed by 0.01 e in the median, and by about 0.3 e at most, in perchlorates, where our DFT code's match a calculation with all the electrons."}, "notes": ["A Bader charge is not an oxidation state: in a salt it's usually smaller, and in an alloy it also counts how the atoms share the space.", "Our own script averages the atoms' charges, and gives any maximum of the density on a bond between two like atoms of a non-metal or metalloid to those atoms.", "Electrons between the atoms, as in an electride, count as an atom's unless the density has a maximum there.", "The values leave out spin–orbit coupling."], "structure": {"cell": {"a": 6.702}, "sites": [["Sc", "4a", 0, 0, 0], ["Pd", "8c", 0.25, 0.25, 0.25], ["Bi", "4b", 0.5, 0.5, 0.5]], "relaxed_in": "r²SCAN", "starting_structure": "a calculated one from the Alexandria database"}, "values": {"mean_charges_e": {"Sc": 1.61, "Pd": -0.8, "Bi": -0.02}, "mean_basin_volumes_Å3": {"Sc": 11.2, "Pd": 20.5, "Bi": 23.0}}, "ground_state": {"method": "r²SCAN", "program": "our DFT code", "energy_above_hull_meV_per_atom": 113, "magnetic_order": "none"}, "run_times": {"this_property": ["Our DFT code, r²SCAN single point with Bader charges (4 atoms, 14×14×14 k-mesh): 7 s on 4 vCPUs (Intel Xeon)."]}}